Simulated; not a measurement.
{"formula": "TbPt2Si", "space_group": "Pnma", "property": "relaxed structure and formation energy", "method": {"name": "r²SCAN", "program": "our DFT code", "known_error": "On compounds of trivalent lanthanides with 4f in the core in our tests, it missed measured volumes by 1.5% and five formation enthalpies by 0.1 eV per atom on average. Its competing phases and elements may have used one too. Put on one zero, their energies agreed within 0.13 meV per atom in nine of ten, but about one magnetic run in fifty ended in another state."}, "notes": ["A learned potential took the relaxation's first steps, and DFT finished it. No distortion of lower symmetry was looked for, except any that an order of spins or orbitals brings, so the crystal may be unstable against one.", "The values with spin–orbit coupling rest on a further run, with no atom moved. All the others leave it out. In our tests on six compounds, our DFT code and VASP differed by 0.01 eV per atom on average in the coupling's effect on the formation energy. The coupling's change in the states at the Fermi level is from a coarse mesh of k-points, which in our tests left it up to 0.06 per eV per atom off.", "The hull is built from a list of measured and predicted phases of these elements, in the same method. Most of those were relaxed by a learned potential and then loosely by DFT, which in a few left the potential's cell as it was.", "The states at the Fermi level are averaged over about 0.1 eV.", "The formation energy is relative to hcp Tb (taken without spin, though weak 5d moments would lower it by about 20 meV per atom), fcc Pt and diamond Si.", "Tb is calculated as trivalent, with its 4f electrons held in the core, so their moment and levels are left out. Its PAW file is pslibrary's, regenerated with an added f projector that was set by agreement with VASP.", "Holding 4f in the core leaves false steps in formation energy from one lanthanide to the next. The energy above the hull mostly cancels these steps. A frozen 4f shell overstates the lanthanides' contraction. In our r²SCAN tests against measured cells, insulators' volumes were typically 2% too large with Pr or Nd and 1 to 2% too small with Dy to Tm, against 0.5% too large with Y, La or Lu.", "Its values with spin–orbit coupling are our DFT code's without it, plus the changes that VASP finds in r²SCAN, since our DFT code can't add it with our PAW files that hold 4f electrons in the core."], "values": {"formation_energy_eV_per_atom": -1.256, "energy_above_hull_meV_per_atom": 0, "band_gap_eV": 0.0, "states_at_fermi_level_per_eV_per_atom": 0.36, "unenhanced_sommerfeld_coefficient_mJ_per_K2_per_mol_of_atoms": 0.85, "density_g_per_cm3": 13.69, "volume_Å3_per_atom": 17.5, "magnetic_order_without_4f_moments": "none", "formation_energy_with_spin_orbit_eV_per_atom": -1.224, "band_gap_with_spin_orbit_eV": 0.0, "states_at_fermi_level_with_spin_orbit_per_eV_per_atom": 0.37, "dimensions_of_bonding": 3, "is_polar": false, "nearest_neighbours_Å": {"Pt–Si": 2.47, "Tb–Si": 2.97}, "neighbours": {"Tb": "3 Si (2 at 2.97 and 1 at 2.99 Å) and 8 Pt at 2.98 to 3.15 Å", "Pt": "3 Si (1 at 2.47, 1 at 2.50 and 1 at 2.62 Å), 4 Pt (1 at 2.75, 1 at 2.91 and 2 at 3.03 Å) and 4 Tb at 2.98 to 3.15 Å", "Si": "6 Pt (2 at 2.47, 2 at 2.50 and 2 at 2.62 Å) and 3 Tb (2 at 2.97 and 1 at 2.99 Å)"}, "shortest_distances_of_other_pairs_Å": {"Tb–Tb": 3.8, "Si–Si": 3.86}, "lowest_mixture_of_other_formulas": [{"formula": "Tb2Pt3Si2", "space_group": "Pbam", "share_of_atoms": 0.583, "formation_energy_eV_per_atom": -1.307, "structure_is_by_analogy": true}, {"formula": "TbPt3Si", "space_group": "I4mm", "share_of_atoms": 0.417, "formation_energy_eV_per_atom": -1.184, "structure_is_from": "Alexandria"}], "energy_above_that_mixture_meV_per_atom": -1}, "structure": {"cell": {"a": 7.32, "b": 6.916, "c": 5.531}, "sites": [["Tb", "4c", 0.0266, 0.25, 0.138], ["Pt", "8d", 0.1802, 0.051, 0.5907], ["Si", "4c", 0.378, 0.25, 0.862]], "relaxed_in": "r²SCAN", "before_relaxation": {"source": "a calculated one from the Materials Project", "space_group": "Pnma", "cell": {"a": 7.321, "b": 6.916, "c": 5.533}, "sites": [["Tb", "4c", 0.0264, 0.25, 0.1379], ["Pt", "8d", 0.1802, 0.0511, 0.591], ["Si", "4c", 0.3778, 0.25, 0.8628]]}}, "notes_on_the_results": {"notes": ["Learned potentials relaxed some other structures of this formula and put them higher, and DFT didn't calculate them. The nearest is in space group P6_3/mmc, and is estimated to lie about 100 meV per atom higher.", "The relaxed crystal is itself among the listed phases, one from the Materials Project, and the Materials Project or the COD lists a sample in its space group.", "No lower state came from starting with parallel or opposed spins."]}, "run_times": {"relaxation_and_ground_state": ["Our DFT code, r²SCAN single point, 3 runs (16 atoms): from 18 s (120 k-points, light settings) to 23 s (36 k-points, spin-polarised) on 4 vCPUs (AMD EPYC), summing to 60 s.", "Our DFT code, r²SCAN single point, 9 runs: from 11 s (16 atoms, 120 k-points, spin-polarised, light settings) to 57 s (32 atoms, 64 k-points, spin-polarised, light settings) on 16 vCPUs (AMD EPYC), summing to 3.3 min.", "Our DFT code, r²SCAN relaxation (16 atoms, 160 k-points, 4 steps): 13 s on 16 vCPUs (AMD EPYC).", "Our DFT code, r²SCAN single point with band energies (16 atoms, 160 k-points, bands at 170 k-points): 19 s on 16 vCPUs (AMD EPYC)."]}}